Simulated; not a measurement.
{"film": "amorphous In–Ga–Zn oxide (In:Ga:Zn = 2:1:2)", "defect": "an oxygen vacancy", "series": "Oxygen vacancies in amorphous In–Ga–Zn oxide (In:Ga:Zn = 2:1:2), from site to site", "method": "Plane-wave PAW DFT in our DFT code, at the one k-point (¼, ¼, ¼) and at the film's own fixed lattice. r²SCAN found the structures, with the middle of a smooth cutoff at 330 eV in the searches and then at 540 eV. HSE06, DD-PBE0 and HISS are single points at those structures, at 510 eV. DD-PBE0 has 1/ε∞ = 0.265 of exact exchange, by the film's calculated ε∞, and HISS is a double range-separated hybrid. An even number of electrons was relaxed without spin, and then tested for a lower magnetic state in r²SCAN, but in the hybrids only at saddles with a narrow gap. \"HSE06, relaxed\" is no single point, but has each structure converged again in HSE06. At each charge DFT relaxed starting structures about the site, and for a full shell that stayed there a learned potential proposed more. The lowest form at the site was taken, which needn't be the lowest in the cell. Where hops were searched, it then settled, step by step, into any lower minimum that it reaches with its electrons kept, either over less than 0.2 eV or, if that minimum is no hop away, by a way no higher than its lowest hop. Values are for the settled form unless they say otherwise. A vacancy lies at that O site of the perfect film which is left over when all O are matched to those by the least movement, so it can move while trapped electrons stay on some of the same metals. An ionised one often settles at another site, and its main level then includes that move. Annealing, which wasn't done, would let an ionised one find lower sites and the glass close up further about it, and so raise its levels. A formation energy has the Fermi level at the conduction edge, counts O from ½O₂ and H from ½H₂ at rest, and has Kumagai and Oba's correction for a charge's images. A level (q/q′) is the Fermi level at which those charges tie. Levels are counted from the same method's conduction edge in the perfect cell, with its atoms at rest, so a negative one is in the gap and a positive one in the band. That edge is at Γ, from a 2×2×2 mesh. Electrons that spread over more than a quarter of the atoms are the band's, and give no value. Atoms' shares and charges, lengths and harmonic wavenumbers are r²SCAN's. A free energy adds the ideal gas and three modes for each atom that comes or goes, and no other change in the film's vibrations or edges. To see whether the glass itself had relaxed, each full shell's form was undone, with any missing O put back in the best of up to 25 holes. A form one hop away wasn't, and may include such a gain. It's the end of one of the lowest few hops, and others may end lower. In, Ga and Zn count as bonded to O within 2.65, 2.35 and 2.5 Å, and to H within 2.45, 2.2 and 2.25. A bond to O is broken or made if it passes that by 0.15 Å on both sides. Coordinates are in Å from the O, the vacant site, the H or the middle of two H.", "film's_making": "The film is modelled by 7 cubic, periodic and stoichiometric cells of 161 atoms, with no surface and no hydrogen of their own. A learned potential cooled each from a melt, at 10 K/ps from 1,900 to 700 K, at no pressure. 1 more of this film's cells was dropped for beginning to crystallise. r²SCAN relaxed the cells to zero pressure, though a cube keeps a shear stress of about 1 GPa, and aged them: it put a vacancy (neutral, and +2) or a proton at each O, or a hydride beside each metal atom, relaxed, undid that and relaxed again, and kept any form that was over 0.04 eV lower with no O–O or metal–metal bond. A wider search can still find lower ones. A sputtered or ALD film isn't made so, and its structure may differ.", "known_errors": "At 34 sites r²SCAN's search was repeated with twice the effort and another seed. Of their 60 forms, 49 kept their energy within 0.05 eV. Seven came out lower, by up to 0.4 eV (about 30% of r²SCAN's gap), and four higher, by up to 0.75. Forms in five compositions were relaxed again in cells eight times as large, in r²SCAN at the lower cutoff and with no new search. Some bare vacancies then gave their electrons to the band, and fell by 0.4 to 1.5 eV (30% of r²SCAN's gap or more), so the small cell can hold forms that a film wouldn't. They were all three neutral ones whose filled level lay within 0.3 eV of the conduction edge, three of 13 from there to 0.7, and seven of nine at +1 within 0.6, but none of 13 deeper forms. With electrons kept at the defect, 39 levels moved by 0.05 eV (root mean square; 4% of that gap), and 81 formation energies by 0.06, but 20 others, in which more than five atoms move over 0.5 Å, by 0.18 (15%). At the same structures, 16 r²SCAN levels differed in VASP by 0.04 eV, and 40 formation energies by 0.07 (root mean squares; 3 and 5% of the gap). From each method's conduction edge, 29 levels lay on average 0.57 eV higher in r²SCAN than in the RPA with G₀W₀'s edge, and 0.40 higher in HSE06 (19 and 14% of G₀W₀'s gap). DD-PBE0's and HISS's differed from the RPA's by 2 and 5% of it (root mean squares), though their gaps are 17% wider. Where the ionised vacancy barely stays at its site, how far it settles depends on the search. ", "lab_check": "We found no measured thermodynamic level or formation energy of this defect in an amorphous film, so those and their trends with composition are unchecked. In crystalline ZnO, each method makes the vacancy deep, with no stable +1 charge, as is observed. Its filled level's depth there was 32% (1.0 eV) less than its absorption peak's energy in HSE06, which misses our bar of 0.8 eV, and 9 to 11% less in DD-PBE0 and HISS. With no bar set, 53 neutral vacancies' filled levels in amorphous InGaZnO₄ were compared with the mean optical depths of states in two sorts of transistor, which were put down to vacancies only by comparison with DFT. On average HSE06's were 17 and 31% too shallow, DD-PBE0's 36 and 13% too deep, and HISS's within 15%. HSE06's gap of amorphous InGaZnO₄ is 21% under measured ones, and DD-PBE0's and HISS's are 8 to 9% over.", "cell": {"atoms": "In28 Ga14 Zn28 O91", "side_Å": 12.71, "film's_density_g/cm³": 6.03}, "site": "cell 2, site 97 (InGaZn), an O that was chosen at random, apart from its cell's others", "that_O_in_the_perfect_film": {"its_metals_(and_how_many_O_each_has)": "Ga at 1.80 Å (5 O), Zn at 1.94 Å (4 O), In at 2.08 Å (6 O)", "Bader_charge_e": -1.31, "electron's_potential_energy_over_the_mean_at_O_eV": 0.43, "atoms_within_3.5_Å_xyz": "O 0.00 0.00 0.00; Ga 0.96 -1.41 0.60; Zn -1.43 0.59 1.18; In -0.34 1.65 -1.22; O -0.23 1.69 2.27; O 2.29 -1.51 -1.08; O 0.11 -1.42 2.63; O 2.52 -0.76 1.51; O -1.77 -2.37 -0.66; O -2.39 1.88 0.00; O -1.79 0.64 -2.41; O 1.76 1.54 -2.02; O 0.69 -3.24 0.61; O -2.76 -0.63 1.82; O 0.48 3.33 -0.24; In -1.95 -1.40 -2.42"}, "cell's_gap_eV": {"r²SCAN": 1.16, "HSE06": 2.25, "DD-PBE0": 3.09, "HISS": 3.15, "HSE06, relaxed": 2.33}, "calculated_static_permittivity_in_the_correction": 13.2, "charges": [{"charge": "+2", "starting_structures": "29, of which 3 went to another place or bonding", "has_settled_at_another_O_site": {"its_metals_(and_how_many_O_each_has)": "In at 2.02 Å (4 O), In at 2.08 Å (6 O), Zn at 2.14 Å (5 O)", "Bader_charge_e": -1.25, "electron's_potential_energy_over_the_mean_at_O_eV": 0.94}, "from_the_chosen_site_Å": 3.03, "film's_change": {"furthest_move": "O by 2.42 Å", "move_over_0.5_Å": "5 O, 3 Zn and 2 In", "bonds_broken": "3 In–O, 1 Ga–O and 4 Zn–O", "bonds_made": "3 In–O, 1 Ga–O and 3 Zn–O"}, "atoms_within_3.5_Å_xyz": "In 0.06 1.20 -1.19; O 0.31 -0.70 -1.74; In 1.09 -2.10 -0.20; O 1.31 2.01 0.41; O 2.12 -0.83 1.13; O -2.02 1.56 -0.77; O -2.39 -0.98 0.98; Zn -2.42 0.95 1.05; Ga 2.69 0.95 1.13; O -0.52 -2.99 1.28; O -1.30 1.83 2.47; Zn 0.22 2.92 1.88", "formation_energy_eV": {"r²SCAN": 2.24, "HSE06": 2.36, "DD-PBE0": 3.07, "HISS": 3.14, "HSE06, relaxed": 2.4}, "of_which_the_images'_correction_in_r²SCAN_eV": 0.47, "formation_energy_at_the_chosen_site,_before_it_settles_eV": {"r²SCAN": 3.05, "HSE06": 3.19, "DD-PBE0": 3.94, "HISS": 4.14, "HSE06, relaxed": 3.24}}, {"charge": "+1", "starting_structures": "4, of which 4 gave electrons to the conduction band", "no_form": "r²SCAN found none here, and the hybrids weren't tried."}, {"charge": "0", "starting_structures": "28, of which 6 gave electrons to the conduction band", "trapped_electrons": {"of_the_highest_filled_level": "Ga with 4 O has 18% (and gains 0.64 e), Zn with 3 O has 13% (and gains 0.36 e), In with 5 O has 7% (and gains 0.27 e)", "closest_of_those_metals": "Zn–In at 2.62 Å, against 2.84 in the perfect film"}, "film's_change": {"furthest_move": "Zn by 0.30 Å"}, "atoms_within_3.5_Å_xyz": "Ga 0.76 -1.28 0.64; Zn -1.22 0.43 1.00; In -0.29 1.58 -1.16; O -0.18 1.63 2.21; O -1.72 -2.30 -0.67; O 2.30 -1.47 -1.12; O 2.44 -0.71 1.51; O -2.36 1.81 0.04; O -1.73 0.61 -2.37; O 1.77 1.48 -1.95; O 0.10 -1.43 2.69; O -2.67 -0.60 1.77; O 0.67 -3.16 0.59; O 0.50 3.31 -0.22; In -1.99 -1.42 -2.48", "trapped_electrons'_Kohn–Sham_level_eV": {"r²SCAN": -0.6, "HSE06": -1.19, "DD-PBE0": -1.95, "HISS": -1.71, "HSE06, relaxed": -1.24}, "formation_energy_eV": {"r²SCAN": 3.8, "HSE06": 3.68, "DD-PBE0": 3.73, "HISS": 4.21, "HSE06, relaxed": 3.67}}], "level_(+2/0)_from_the_conduction_edge_eV": {"r²SCAN": 0.78, "HSE06": 0.66, "DD-PBE0": 0.33, "HISS": 0.54, "HSE06, relaxed": 0.63}, "stable_charge_at_the_conduction_edge,_before_any_hop": {"r²SCAN": "+2", "HSE06": "+2", "DD-PBE0": "+2", "HISS": "+2", "HSE06, relaxed": "+2"}, "those_methods_agree_on_it": true, "levels_with_every_charge_at_the_chosen_site_eV": {"(+2/0)": {"r²SCAN": 0.37, "HSE06": 0.24, "DD-PBE0": -0.1, "HISS": 0.04, "HSE06, relaxed": 0.21}}, "notes": ["At charge 0, r²SCAN's search found a way under 0.2 eV high on which it gives electrons to the conduction band."], "note_on_the_runs": "A run of rough relaxations has up to four, with the time of all and the steps of the longest.", "run_times": ["rough r²SCAN relaxations of a search, in our DFT code, 35 runs (160 to 161 atoms): 52 to 618 s each on 8 vCPUs (AMD EPYC, Intel Xeon).", "relaxations with a learned potential, and not DFT, 2 runs (160 atoms): 6 to 7 s each on one shared H100.", "r²SCAN relaxation and single point, in our DFT code, 3 runs (160 atoms): 143 to 325 s each on 8 vCPUs (AMD EPYC, AMD EPYC 9755).", "single points in HSE06, DD-PBE0, HISS, with the search for lower states, in our DFT code (160 atoms): 43 s on one H100.", "HSE06 relaxation and single point, in our DFT code (160 atoms): 24 s on one H100.", "rough r²SCAN relaxations of a search, in our DFT code, 8 runs (160 to 161 atoms): 298 to 1,912 s each on 4 vCPUs (AMD EPYC, Intel Xeon).", "single points in HSE06, DD-PBE0, HISS, with the search for lower states, in our DFT code, 3 runs (160 to 161 atoms): 35 to 37 s each on one H200.", "HSE06 relaxation and single point, in our DFT code, 3 runs (160 to 161 atoms): 20 to 22 s each on one H200.", "the molecule O₂ in each method, in our DFT code (2 atoms): 48 s on one H200.", "r²SCAN force constants by finite differences, in our DFT code (161 atoms): 187 s on 8 vCPUs (AMD EPYC).", "r²SCAN relaxation and single point, in our DFT code (161 atoms): 11 s on one H200.", "single points in r²SCAN, HSE06, DD-PBE0, HISS, with the search for lower states, in our DFT code (161 atoms): 107 s on one H200.", "single points in HSE06, with the search for lower states, in our DFT code (161 atoms): 33 s on one H200."]}